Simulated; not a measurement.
{"series": "Wet etching of SiH(OH)₂–H, with 3 further water molecules", "what_changes": "the etchant", "about": "These values are gathered from the members' own records, and the series may have further members that aren't given here. A pair of members is compared in the methods that have both. The methods disagree on it if two put it in opposite orders, each by more than any stated margin, and it's otherwise too close to tell if one is within that margin. Signs are counted likewise. A percentage is null where the mean size is within the margin. Agreement between methods doesn't show that they're right.", "quantities": [{"quantity": "the free-energy barrier at 25 °C, in kJ/mol, as the largest rise from the separate reactants, their complex or an intermediate", "methods_and_checks": ["Each cluster is a free molecule, whose name gives the bond that breaks after a dash, or as atoms 1 and 2 of its SMILES, and one step's rate isn't a film's etch rate. The functionals' values are def2-TZVPD single points by PySCF 2.15.1, in SMD water unless another continuum is named, on B3LYP-D4's structures, which a learned potential proposed, and with B3LYP-D4's vibrations. Any CCSD(T) is Psi4 1.11's DLPNO, with MP2's correction to the basis limit and ωB97M-V's solvation. The separate reactants are the cluster alone, and the etchant with its waters, each at 1 mol/L but for water, which is pure. Every method's barrier is along the path whose top is the lowest found by ωB97M-V, though it may start from a minimum beside that path, and every method's highest free energy is on that same path, which needn't be the lowest by the other methods. These calculations missed their check against measurements. ωB97M-V's barriers are 13 kJ/mol (17%) off on average for molecules in water, and order 49 of 53 clearly different pairs rightly, but its differences are about as far off as the measured ones are large. Against films' etch rates it's 27 kJ/mol (30%) off for Si, Ge and their compounds, and 44 (54%) too low for metals' oxides. It orders only 24 of 35 clear pairs of films rightly, and wrongly makes nitride faster than silica in dilute HF, and Ge slower than Si in H₂O₂.", {"for": ["OH⁻"], "about": "Water's own path also runs in such a bath, so a barrier above water's doesn't mean that this etchant slows the step."}, {"for": ["H₂O₂, as an oxidant", "HO₂⁻, as an oxidant", "peracetic acid, as an oxidant"], "about": "In our oxidations by peroxides, ωB97M-V is on average 14 kJ/mol (about 12% of the barrier) above CCSD(T) at 100 highest saddles whose O–O is over 1.7 Å, by up to 49, but on average level with it at 292 shorter ones. So a barrier with a long O–O is probably too high, and its choice between two mechanisms with unlike O–O lengths is unreliable."}, {"for": ["H₂O₂, as an oxidant", "HO₂⁻, as an oxidant", "peracetic acid, as an oxidant"], "about": "The products' complex is the lowest oxidised form that was found, which may lie further steps beyond the last saddle."}], "members": [{"member": "water", "note": "Associative.", "ωB97M-V": 103.5, "PBE0-D3(BJ)": 91.0, "r²SCAN-D4": 77.4, "LC-ωPBE-D3(BJ)": 103.3, "CCSD(T)": 111.7, "ωB97M-V in C-PCM": 106.4}, {"member": "OH⁻", "note": "Associative.", "ωB97M-V": 45.8, "PBE0-D3(BJ)": 50.7, "r²SCAN-D4": 46.7, "LC-ωPBE-D3(BJ)": 48.4, "CCSD(T)": 49.9, "ωB97M-V in C-PCM": 44.2}, {"member": "HF", "note": "Associative. Its record lists a doubt.", "ωB97M-V": 67.1, "PBE0-D3(BJ)": 59.8, "r²SCAN-D4": 45.9, "LC-ωPBE-D3(BJ)": 70.3, "CCSD(T)": 72.8, "ωB97M-V in C-PCM": 72.4}, {"member": "F⁻", "note": "Associative.", "ωB97M-V": 73.9, "PBE0-D3(BJ)": 68.8, "r²SCAN-D4": 57.1, "LC-ωPBE-D3(BJ)": 85.4, "CCSD(T)": 81.4, "ωB97M-V in C-PCM": 63.1}, {"member": "HF₂⁻", "note": "Associative.", "ωB97M-V": 63.2, "PBE0-D3(BJ)": 56.1, "r²SCAN-D4": 43.8, "LC-ωPBE-D3(BJ)": 70.6, "CCSD(T)": 70.7, "ωB97M-V in C-PCM": 56.8}, {"member": "H₂O₂, as an oxidant", "note": "Oxidation in one step.", "ωB97M-V": 115.8, "PBE0-D3(BJ)": 108.7, "LC-ωPBE-D3(BJ)": 131.8, "CCSD(T)": 121.0, "ωB97M-V in C-PCM": 127.4}, {"member": "HO₂⁻, as an oxidant", "note": "Oxidation in several steps.", "ωB97M-V": 67.2, "PBE0-D3(BJ)": 54.7, "r²SCAN-D4": 34.0, "LC-ωPBE-D3(BJ)": 91.6, "CCSD(T)": 54.0, "ωB97M-V in C-PCM": 62.8}, {"member": "peracetic acid, as an oxidant", "note": "Oxidation in several steps.", "ωB97M-V": 99.5, "PBE0-D3(BJ)": 78.5, "r²SCAN-D4": 54.9, "LC-ωPBE-D3(BJ)": 113.9, "CCSD(T)": 96.8, "ωB97M-V in C-PCM": 106.3}]}, {"quantity": "the path's highest free energy above the separate reactants at 25 °C, in kJ/mol", "methods_and_checks": ["Each cluster is a free molecule, whose name gives the bond that breaks after a dash, or as atoms 1 and 2 of its SMILES, and one step's rate isn't a film's etch rate. The functionals' values are def2-TZVPD single points by PySCF 2.15.1, in SMD water unless another continuum is named, on B3LYP-D4's structures, which a learned potential proposed, and with B3LYP-D4's vibrations. Any CCSD(T) is Psi4 1.11's DLPNO, with MP2's correction to the basis limit and ωB97M-V's solvation. The separate reactants are the cluster alone, and the etchant with its waters, each at 1 mol/L but for water, which is pure. Every method's barrier is along the path whose top is the lowest found by ωB97M-V, though it may start from a minimum beside that path, and every method's highest free energy is on that same path, which needn't be the lowest by the other methods. These calculations missed their check against measurements. ωB97M-V's barriers are 13 kJ/mol (17%) off on average for molecules in water, and order 49 of 53 clearly different pairs rightly, but its differences are about as far off as the measured ones are large. Against films' etch rates it's 27 kJ/mol (30%) off for Si, Ge and their compounds, and 44 (54%) too low for metals' oxides. It orders only 24 of 35 clear pairs of films rightly, and wrongly makes nitride faster than silica in dilute HF, and Ge slower than Si in H₂O₂.", {"for": ["OH⁻"], "about": "Water's own path also runs in such a bath, so a barrier above water's doesn't mean that this etchant slows the step."}, {"for": ["H₂O₂, as an oxidant", "HO₂⁻, as an oxidant", "peracetic acid, as an oxidant"], "about": "In our oxidations by peroxides, ωB97M-V is on average 14 kJ/mol (about 12% of the barrier) above CCSD(T) at 100 highest saddles whose O–O is over 1.7 Å, by up to 49, but on average level with it at 292 shorter ones. So a barrier with a long O–O is probably too high, and its choice between two mechanisms with unlike O–O lengths is unreliable."}, {"for": ["H₂O₂, as an oxidant", "HO₂⁻, as an oxidant", "peracetic acid, as an oxidant"], "about": "The products' complex is the lowest oxidised form that was found, which may lie further steps beyond the last saddle."}], "members": [{"member": "water", "ωB97M-V": 103.5, "PBE0-D3(BJ)": 91.0, "r²SCAN-D4": 77.4, "LC-ωPBE-D3(BJ)": 103.3, "CCSD(T)": 111.7, "ωB97M-V in C-PCM": 106.4}, {"member": "OH⁻", "ωB97M-V": 39.2, "PBE0-D3(BJ)": 41.4, "r²SCAN-D4": 32.7, "LC-ωPBE-D3(BJ)": 47.2, "CCSD(T)": 43.9, "ωB97M-V in C-PCM": 33.1}, {"member": "HF", "ωB97M-V": 67.1, "PBE0-D3(BJ)": 59.8, "r²SCAN-D4": 45.9, "LC-ωPBE-D3(BJ)": 70.3, "CCSD(T)": 72.8, "ωB97M-V in C-PCM": 72.4}, {"member": "F⁻", "ωB97M-V": 73.9, "PBE0-D3(BJ)": 68.8, "r²SCAN-D4": 57.1, "LC-ωPBE-D3(BJ)": 85.4, "CCSD(T)": 81.4, "ωB97M-V in C-PCM": 63.1}, {"member": "HF₂⁻", "ωB97M-V": 63.2, "PBE0-D3(BJ)": 56.1, "r²SCAN-D4": 43.8, "LC-ωPBE-D3(BJ)": 70.6, "CCSD(T)": 70.7, "ωB97M-V in C-PCM": 56.8}, {"member": "H₂O₂, as an oxidant", "ωB97M-V": 115.8, "PBE0-D3(BJ)": 108.7, "LC-ωPBE-D3(BJ)": 131.8, "CCSD(T)": 121.0, "ωB97M-V in C-PCM": 127.4}, {"member": "HO₂⁻, as an oxidant", "ωB97M-V": 67.2, "PBE0-D3(BJ)": 51.1, "r²SCAN-D4": 27.6, "LC-ωPBE-D3(BJ)": 91.6, "CCSD(T)": 54.0, "ωB97M-V in C-PCM": 56.4}, {"member": "peracetic acid, as an oxidant", "ωB97M-V": 99.5, "PBE0-D3(BJ)": 78.5, "r²SCAN-D4": 54.9, "LC-ωPBE-D3(BJ)": 113.9, "CCSD(T)": 96.8, "ωB97M-V in C-PCM": 106.3}]}, {"quantity": "the free energy of the whole reaction with the neutral reagent, between separate molecules with no explicit water at 25 °C, in kJ/mol", "methods_and_checks": ["Each cluster is a free molecule, whose name gives the bond that breaks after a dash, or as atoms 1 and 2 of its SMILES, and one step's rate isn't a film's etch rate. The functionals' values are def2-TZVPD single points by PySCF 2.15.1, in SMD water unless another continuum is named, on B3LYP-D4's structures, which a learned potential proposed, and with B3LYP-D4's vibrations. Any CCSD(T) is Psi4 1.11's DLPNO, with MP2's correction to the basis limit and ωB97M-V's solvation. The separate reactants are the cluster alone, and the etchant with its waters, each at 1 mol/L but for water, which is pure.", "Against eight measured equilibria, ωB97M-V's net reactions are 28 kJ/mol (109%) too favourable for the four in which HF replaces a borate's OH, and 6 (47%) off on average for the rest.", {"for": ["HF"], "about": "Against the NBS tables (Wagman et al., J. Phys. Chem. Ref. Data 11, Suppl. 2, 1982), ωB97M-V in SMD hydrates a lone HF 14 kJ/mol (43%) too weakly, and a water 4 kJ/mol (16%) too strongly, which by itself makes the side with HF too high."}], "members": [{"member": "water", "ωB97M-V": -91.4, "PBE0-D3(BJ)": -84.3, "r²SCAN-D4": -97.1, "LC-ωPBE-D3(BJ)": -87.0, "CCSD(T)": -90.5, "ωB97M-V in C-PCM": -99.0}, {"member": "HF", "ωB97M-V": -127.2, "PBE0-D3(BJ)": -118.6, "r²SCAN-D4": -134.5, "LC-ωPBE-D3(BJ)": -122.0, "CCSD(T)": -126.8, "ωB97M-V in C-PCM": -132.3}, {"member": "H₂O₂, as an oxidant", "ωB97M-V": -448.9, "PBE0-D3(BJ)": -442.6, "r²SCAN-D4": -446.3, "LC-ωPBE-D3(BJ)": -449.0, "CCSD(T)": -460.8, "ωB97M-V in C-PCM": -446.6}, {"member": "peracetic acid, as an oxidant", "ωB97M-V": -452.3, "PBE0-D3(BJ)": -443.6, "r²SCAN-D4": -440.2, "LC-ωPBE-D3(BJ)": -453.4, "CCSD(T)": -461.5, "ωB97M-V in C-PCM": -448.0}], "agreement": {"margin": 4.0, "all methods": {"on_each_member's_sign": {"agree": 4, "disagree": 0}, "on_each_pair's_order": {"agree": 5, "disagree": 1}}, "PBE0-D3(BJ) against ωB97M-V": {"on_each_member's_sign": {"agree": 4, "disagree": 0}, "on_each_pair's_order": {"agree": 5, "disagree": 0, "too_close_to_tell": 1}, "mean_difference": 7.67, "mean_absolute_difference_as_percent_of_the_mean_size": 2.7, "mean_absolute_difference_in_changes_between_members_as_percent_of_their_mean_size": 0.6}, "r²SCAN-D4 against ωB97M-V": {"on_each_member's_sign": {"agree": 4, "disagree": 0}, "on_each_pair's_order": {"agree": 5, "disagree": 0, "too_close_to_tell": 1}, "mean_difference": 0.425, "mean_absolute_difference_as_percent_of_the_mean_size": 2.5, "mean_absolute_difference_in_changes_between_members_as_percent_of_their_mean_size": 4.7}, "LC-ωPBE-D3(BJ) against ωB97M-V": {"on_each_member's_sign": {"agree": 4, "disagree": 0}, "on_each_pair's_order": {"agree": 5, "disagree": 0, "too_close_to_tell": 1}, "mean_difference": 2.1, "mean_absolute_difference_as_percent_of_the_mean_size": 1.0, "mean_absolute_difference_in_changes_between_members_as_percent_of_their_mean_size": 1.7}, "CCSD(T) against ωB97M-V": {"on_each_member's_sign": {"agree": 4, "disagree": 0}, "on_each_pair's_order": {"agree": 5, "disagree": 0, "too_close_to_tell": 1}, "mean_difference": -4.95, "mean_absolute_difference_as_percent_of_the_mean_size": 2.0, "mean_absolute_difference_in_changes_between_members_as_percent_of_their_mean_size": 3.4}, "ωB97M-V in C-PCM against ωB97M-V": {"on_each_member's_sign": {"agree": 4, "disagree": 0}, "on_each_pair's_order": {"agree": 5, "disagree": 0, "too_close_to_tell": 1}, "mean_difference": -1.53, "mean_absolute_difference_as_percent_of_the_mean_size": 1.7, "mean_absolute_difference_in_changes_between_members_as_percent_of_their_mean_size": 3.1}}}]}